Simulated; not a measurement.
{"formula": "V5Ni", "space_group": "Cmmm", "property": "relaxed structure and formation energy", "method": {"name": "r²SCAN", "program": "dft", "known_error": "On magnetic metals in our tests, it missed measured formation enthalpies by 0.08 eV per atom and volumes by 2% on average. Its competing phases and elements may have used any of our builds. Put on one zero, their energies agreed within 0.13 meV per atom in nine of ten, but about one magnetic run in fifty ended in another state."}, "notes": ["A learned potential took the relaxation's first steps, and DFT finished it. No distortion of lower symmetry was looked for, except any that an order of spins or orbitals brings, so the crystal may be unstable against one.", "The hull is built from a list of measured and predicted phases of these elements, in the same method. Most of those were relaxed by a learned potential and then loosely by DFT, which in a few left the potential's cell as it was.", "In our tests the cohesive energies of 22 transition metals missed by 0.4 eV per atom on average, and a compound carries its elements' errors in proportion.", "The states at the Fermi level are averaged over about 0.1 eV.", "A label such as V1 counts that element's sites, in the structure's order.", "The formation energy is relative to bcc V and ferromagnetic fcc Ni.", "r²SCAN can give a metal moments that are too large, or that the real one lacks, and can choose the wrong order."], "values": {"formation_energy_eV_per_atom": -0.066, "energy_above_hull_meV_per_atom": 47, "cohesive_energy_eV_per_atom": 4.73, "band_gap_eV": 0.0, "states_at_fermi_level_per_eV_per_atom": 0.73, "unenhanced_sommerfeld_coefficient_mJ_per_K2_per_mol_of_atoms": 1.73, "density_g_per_cm3": 6.79, "volume_Å3_per_atom": 12.78, "magnetic_order": "antiferromagnetic", "kind_of_order_is_decided_in_this_method": true, "net_moment_μB_per_formula_unit": 0.0, "dimensions_of_bonding": 3, "is_polar": false, "nearest_neighbours_Å": {"V–Ni": 2.54, "V–V": 2.54}, "neighbours": {"V1": "10 V (4 at 2.54, 4 at 2.55 and 2 at 2.98 Å) and 4 Ni at 2.93 Å", "V2": "12 V (6 at 2.54 to 2.56 and 6 at 2.93 to 2.99 Å) and 2 Ni at 2.56 Å", "V3": "3 Ni (2 at 2.54 and 1 at 2.99 Å) and 11 V (6 at 2.55 to 2.56 and 5 at 2.93 to 2.96 Å)", "Ni": "14 V (8 at 2.54 to 2.56 and 6 at 2.93 to 2.99 Å)"}, "lowest_mixture_of_other_formulas": [{"formula": "V3Ni", "space_group": "Pm-3n", "share_of_atoms": 0.667, "formation_energy_eV_per_atom": -0.17, "structure_is_from": "the Materials Project"}, {"formula": "V", "share_of_atoms": 0.333}], "energy_above_that_mixture_meV_per_atom": 47}, "structure": {"cell": {"a": 4.12, "b": 8.945, "c": 4.16}, "sites": [["V", "2a", 0, 0, 0], ["V", "4i", 0, 0.333, 0], ["V", "4j", 0, 0.1656, 0.5], ["Ni", "2c", 0.5, 0, 0.5]], "relaxed_in": "r²SCAN", "before_relaxation": {"source": "a calculated one from the Alexandria database", "space_group": "Cmmm", "cell": {"a": 4.171, "b": 8.957, "c": 4.161}, "sites": [["V", "2a", 0, 0, 0], ["V", "4i", 0, 0.332, 0], ["V", "4j", 0, 0.1667, 0.5], ["Ni", "2c", 0.5, 0, 0.5]]}}, "run_times": {"relaxation_and_ground_state": ["The learned potential PET-OMat, first guess at the structure, which DFT may not use (6 atoms): 8 s on 4 vCPUs (AMD EPYC).", "r²SCAN single point, 12 runs (6 atoms): from 7 s (640 k-points, light settings) to 2.3 min (1,152 k-points, spin-polarised) on 4 vCPUs (Intel Xeon), summing to 7.2 min.", "r²SCAN single point, 4 runs (12 atoms, spin-polarised): from 7 s (320 k-points, light settings) to 28 s (576 k-points) on 16 vCPUs, summing to 62 s.", "r²SCAN relaxation, 4 runs (spin-polarised): from 14 s (12 atoms, 320 k-points, 6 steps) to 41 s (6 atoms, 640 k-points, 5 steps) on 16 vCPUs, summing to 98 s.", "r²SCAN single point with band energies (12 atoms, 576 k-points, bands at 270 k-points, spin-polarised): 70 s on 16 vCPUs (Intel Xeon).", "Together these used 91 vCPU-minutes."]}}